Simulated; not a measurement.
{"formula": "Mo5Cr11", "space_group": "Pm", "property": "magnetic ground state among collinear orders", "method": {"name": "r²SCAN", "program": "dft", "known_error": "On metals of V to Ni other than oxides and halides in our tests, it told rightly whether a magnet has a net moment or is an antiferromagnet in 82 of 96, made strong magnets' net moments 14% too large on average, and gave moments to 13 of 22 that have no magnetic order. Its competing phases and elements may have used any of our builds. Put on one zero, their energies agreed within 0.13 meV per atom in nine of ten, but about one magnetic run in fifty ended in another state."}, "notes": ["The moments are spins alone, and a site's is that within a sphere whose radius is about 0.4 of its atom's shortest bond.", "A label such as Mo1 counts that element's sites, in the structure's order.", "The polarisation is averaged over about 0.1 eV.", "Moments that are too large can reverse the polarisation's sign, as they do in iron.", "r²SCAN puts the magnetic metals Cr, Fe and Co too low in energy beside many of their compounds, so one that has been made can seem unstable, most of all where that element is among its competing phases.", "In our tests r²SCAN made most magnetic metals' net moments too large, a few by over half. A weak moment can be several times too large, and even a large one may not be real."], "caution": "Some of these results are doubtful; see the notes after them.", "structure": {"cell": {"a": 6.038, "b": 6.052, "c": 6.048, "beta": 90.06}, "sites": [["Mo", "1a", 0, 0, 0], ["Mo", "1a", 0.0009, 0, 0.4974], ["Mo", "1b", 0.4972, 0.5, 0.0006], ["Mo", "2c", 0.7486, 0.2504, 0.7485], ["Cr", "1a", 0.497, 0, 0.0017], ["Cr", "1a", 0.4978, 0, 0.4973], ["Cr", "1b", 0.4961, 0.5, 0.4973], ["Cr", "1b", 1.0007, 0.5, 0.0017], ["Cr", "1b", 1.0009, 0.5, 0.4972], ["Cr", "2c", 0.2492, 0.2505, 0.7484], ["Cr", "2c", 0.2495, 0.2507, 0.2504], ["Cr", "2c", 0.7481, 0.2507, 0.2495]], "relaxed_in": "r²SCAN", "starting_structure": "a calculated one from the Alexandria database"}, "values": {"magnetic_order": "ferrimagnetic", "kind_of_order_is_decided_in_this_method": true, "net_moment_μB_per_formula_unit": 0.12, "magnetisation_T": 0.006, "site_moments_μB": {"Mo1": -0.9, "Mo2": -0.9, "Mo3": -0.86, "Mo4": 0.84, "Cr1": -2.47, "Cr2": -2.36, "Cr3": -2.4, "Cr4": -2.47, "Cr5": -2.37, "Cr6": 2.26, "Cr7": 2.18, "Cr8": 2.26}, "spin_polarisation_at_fermi_level_percent": 0, "list_of_orders": [{"order": "the ground state's order (spins opposed in all of the Cr3–Cr7 pairs at 2.59 Å, all of the Cr5–Cr7 pairs at 2.60 Å, all of the Cr4–Cr7 pairs at 2.61 Å, all of the Cr3–Cr6 pairs at 2.61 Å, all of the Cr2–Cr8 pairs at 2.61 Å, all of the Cr5–Cr8 pairs at 2.62 Å and all of the Cr1–Cr6 pairs at 2.62 Å)", "energy_meV_per_magnetic_atom": 0}, {"order": "spins opposed in all of the Cr3–Cr7 pairs at 2.59 Å, all of the Cr5–Cr7 pairs at 2.60 Å, all of the Cr4–Cr7 pairs at 2.61 Å, all of the Cr3–Cr6 pairs at 2.61 Å, all of the Cr2–Cr8 pairs at 2.61 Å, all of the Cr5–Cr8 pairs at 2.62 Å and none of the Cr1–Cr6 pairs at 2.62 Å (0.2 to 0.7 μB on Mo)", "energy_meV_per_magnetic_atom": 194}, {"order": "spins opposed in all of the Cr3–Cr7 pairs at 2.59 Å, all of the Cr5–Cr7 pairs at 2.60 Å, all of the Cr4–Cr7 pairs at 2.61 Å, all of the Cr3–Cr6 pairs at 2.61 Å, all of the Cr2–Cr8 pairs at 2.61 Å, none of the Cr5–Cr8 pairs at 2.62 Å and all of the Cr1–Cr6 pairs at 2.62 Å (0.3 μB on Mo)", "energy_meV_per_magnetic_atom": 197}]}, "ground_state": {"method": "r²SCAN", "program": "dft", "energy_above_hull_meV_per_atom": 115}, "notes_on_the_results": {"notes": ["By their coarse meshes of k-points, the list's energies can be several meV off.", "Spins are opposed in all of the Cr3–Cr7 pairs at 2.59 Å and in all of the Cr5–Cr7 pairs at 2.60 Å.", "This is the lowest state found from 52 collinear starts. The list's distances and energies, per Cr, are from rougher runs with fewer k-points, on the structure relaxed from parallel spins. Some spins of a parallel start turned over by themselves, so there is no relaxed parallel state to compare with. The list leaves out further states, from +212 up."]}}